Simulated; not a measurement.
{"series": "Ions by the loss of X from B(NMe3)X2, in the gas", "what_changes": "the ligand X", "about": "These values are gathered from the members' own records, and the series may have further members that aren't given here. A pair of members is compared in the methods that have both. The methods disagree on it if two put it in opposite orders, each by more than any stated margin, and it's otherwise too close to tell if one is within that margin. Signs are counted likewise. A percentage is null where the mean size is within the margin. Agreement between methods doesn't show that they're right.", "quantities": [{"quantity": "the threshold at 0 K of dissociative attachment, with the electron on what is lost, in eV", "methods_and_checks": ["A threshold is the least energy that an electron has to bring for the parts at rest, with no barrier or resonance calculated, and a negative one means that the step gives out energy. Single points in PySCF, in a triple-zeta basis with diffuse functions (quadruple zeta for CCSD(T)), on ωB97X-D3(BJ) structures, with a shared spin–orbit shift and, unless the value is vertical, zero-point energy. A member may never have been made. Each ion has the lowest form that any start reached. Other isomers weren't searched for, and may lie lower. Thresholds of attachment aren't checked against measurements."], "members": [{"member": "e⁻ + BH2(NMe3) → BH(NMe3) + H⁻ (X = H)", "note": "The methods disagree on the spin of BH(NMe3): the triplet is lower in r²SCAN-D4, by up to 0.16 eV. The relaxed BH(NMe3) is taken as the singlet in every method.", "ωB97M-V": 3.3, "PBE0-D3(BJ)": 3.68, "r²SCAN-D4": 3.72, "B2GP-PLYP-D3(BJ)": 3.64, "CCSD(T)": 3.34}, {"member": "e⁻ + BMe2(NMe3) → BMe(NMe3) + CH3⁻ (X = Me)", "ωB97M-V": 3.57, "PBE0-D3(BJ)": 3.94, "r²SCAN-D4": 3.92, "B2GP-PLYP-D3(BJ)": 3.73, "CCSD(T)": 3.56}, {"member": "e⁻ + BCl2(NMe3) → BCl(NMe3) + Cl⁻ (X = Cl)", "ωB97M-V": 0.72, "PBE0-D3(BJ)": 1.09, "r²SCAN-D4": 1.11, "B2GP-PLYP-D3(BJ)": 0.91, "CCSD(T)": 0.75}], "agreement": {"margin": 0.05, "all methods": {"on_each_member's_sign": {"agree": 3, "disagree": 0}, "on_each_pair's_order": {"agree": 3, "disagree": 0}}, "PBE0-D3(BJ) against ωB97M-V": {"on_each_member's_sign": {"agree": 3, "disagree": 0}, "on_each_pair's_order": {"agree": 3, "disagree": 0}, "mean_difference": 0.373, "mean_absolute_difference_as_percent_of_the_mean_size": 14.8, "mean_absolute_difference_in_changes_between_members_as_percent_of_their_mean_size": 0.4}, "r²SCAN-D4 against ωB97M-V": {"on_each_member's_sign": {"agree": 3, "disagree": 0}, "on_each_pair's_order": {"agree": 3, "disagree": 0}, "mean_difference": 0.387, "mean_absolute_difference_as_percent_of_the_mean_size": 15.3, "mean_absolute_difference_in_changes_between_members_as_percent_of_their_mean_size": 2.5}, "B2GP-PLYP-D3(BJ) against ωB97M-V": {"on_each_member's_sign": {"agree": 3, "disagree": 0}, "on_each_pair's_order": {"agree": 3, "disagree": 0}, "mean_difference": 0.23, "mean_absolute_difference_as_percent_of_the_mean_size": 9.1, "mean_absolute_difference_in_changes_between_members_as_percent_of_their_mean_size": 6.3}, "CCSD(T) against ωB97M-V": {"on_each_member's_sign": {"agree": 3, "disagree": 0}, "on_each_pair's_order": {"agree": 3, "disagree": 0}, "mean_difference": 0.02, "mean_absolute_difference_as_percent_of_the_mean_size": 1.1, "mean_absolute_difference_in_changes_between_members_as_percent_of_their_mean_size": 1.8}}}, {"quantity": "the threshold at 0 K of dissociative ionisation, in eV", "methods_and_checks": ["A threshold is the least energy that an electron has to bring for the parts at rest, with no barrier or resonance calculated, and a negative one means that the step gives out energy. Single points in PySCF, in a triple-zeta basis with diffuse functions (quadruple zeta for CCSD(T)), on ωB97X-D3(BJ) structures, with a shared spin–orbit shift and, unless the value is vertical, zero-point energy. A member may never have been made. Each ion has the lowest form that any start reached. Other isomers weren't searched for, and may lie lower. The check that follows covers only the members that are marked as within it. On 16 measured thresholds of dissociative ionisation (of halomethanes, three hydrides and three carbonyls), ωB97M-V is off by a mean of 0.25 eV (2.1%), which passes the limit of 3% that was set beforehand, as do its trends."], "members": [{"member": "e⁻ + BH2(NMe3) → BH(NMe3)⁺ + H + 2 e⁻ (X = H)", "ωB97M-V": 9.77, "PBE0-D3(BJ)": 9.72, "r²SCAN-D4": 9.79, "B2GP-PLYP-D3(BJ)": 9.63, "CCSD(T)": 9.8}, {"member": "e⁻ + BMe2(NMe3) → BMe(NMe3)⁺ + CH3 + 2 e⁻ (X = Me)", "ωB97M-V": 8.92, "PBE0-D3(BJ)": 8.89, "r²SCAN-D4": 8.75, "B2GP-PLYP-D3(BJ)": 8.76, "CCSD(T)": 8.95}, {"member": "e⁻ + BCl2(NMe3) → BCl(NMe3)⁺ + Cl + 2 e⁻ (X = Cl)", "ωB97M-V": 10.36, "PBE0-D3(BJ)": 10.39, "r²SCAN-D4": 10.4, "B2GP-PLYP-D3(BJ)": 10.25, "CCSD(T)": 10.37}], "agreement": {"margin": 0.05, "all methods": {"on_each_member's_sign": {"agree": 3, "disagree": 0}, "on_each_pair's_order": {"agree": 3, "disagree": 0}}, "PBE0-D3(BJ) against ωB97M-V": {"on_each_member's_sign": {"agree": 3, "disagree": 0}, "on_each_pair's_order": {"agree": 3, "disagree": 0}, "mean_difference": -0.0167, "mean_absolute_difference_as_percent_of_the_mean_size": 0.4, "mean_absolute_difference_in_changes_between_members_as_percent_of_their_mean_size": 5.6}, "r²SCAN-D4 against ωB97M-V": {"on_each_member's_sign": {"agree": 3, "disagree": 0}, "on_each_pair's_order": {"agree": 3, "disagree": 0}, "mean_difference": -0.0367, "mean_absolute_difference_as_percent_of_the_mean_size": 0.8, "mean_absolute_difference_in_changes_between_members_as_percent_of_their_mean_size": 14.6}, "B2GP-PLYP-D3(BJ) against ωB97M-V": {"on_each_member's_sign": {"agree": 3, "disagree": 0}, "on_each_pair's_order": {"agree": 3, "disagree": 0}, "mean_difference": -0.137, "mean_absolute_difference_as_percent_of_the_mean_size": 1.4, "mean_absolute_difference_in_changes_between_members_as_percent_of_their_mean_size": 3.5}, "CCSD(T) against ωB97M-V": {"on_each_member's_sign": {"agree": 3, "disagree": 0}, "on_each_pair's_order": {"agree": 3, "disagree": 0}, "mean_difference": 0.0233, "mean_absolute_difference_as_percent_of_the_mean_size": 0.2, "mean_absolute_difference_in_changes_between_members_as_percent_of_their_mean_size": 1.4}}}]}